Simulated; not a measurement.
{"formula": "FeCo", "space_group": "P4mm", "property": "electric field gradients and quadrupole couplings", "method": {"name": "r²SCAN", "program": "dft", "known_error": "In our tests on 74 crystals, none a known magnet or with a U, 83 quadrupole couplings lay typically 10% from the measured ones, but small ones can be far off, and in four salts with nearly degenerate d orbitals Fe's Mössbauer splittings were mostly 1.6 to 3 times too large."}, "notes": ["The gradients are for atoms at rest. Vzz is the tensor's principal value of largest size. A coupling is the size of eQVzz/h, for the isotope's tabulated quadrupole moment Q (Stone, IAEA, INDC(NDS)-0833, 2021). A site's number counts its element's sites in the structure's order.", "The gradients are those of the magnetic state, whose order, uneven filling of the orbitals or slight distortion can give a site a gradient or an asymmetry that the structure's symmetry forbids. Where it makes a site's atoms differ, the largest is given. An NQR line leaves out the hyperfine field of that order, which would split it.", "The remaining notes are on the crystal's structure and ground state.", "r²SCAN puts the magnetic metals Cr, Fe and Co too low in energy beside many of their compounds, so one that has been made can seem unstable, most of all where that element is among its competing phases.", "r²SCAN can give a metal moments that are too large, or that the real one lacks, and can choose the wrong order."], "caution": "Some of these results are doubtful; see the notes after them.", "structure": {"cell": {"a": 2.827, "c": 11.419}, "sites": [["Fe", "1a", 0, 0, 0], ["Fe", "1a", 0, 0, 0.2486], ["Fe", "1a", 0, 0, 0.4986], ["Fe", "1b", 0.5, 0.5, 0.8674], ["Co", "1a", 0, 0, 0.7463], ["Co", "1b", 0.5, 0.5, 0.1236], ["Co", "1b", 0.5, 0.5, 0.3722], ["Co", "1b", 0.5, 0.5, 0.6204]], "relaxed_in": "r²SCAN", "starting_structure": "a calculated one from the Alexandria database"}, "values": {"sites": {"Fe1": {"Vzz_1e21_V_per_m2": 0.04, "asymmetry": 0.0}, "Fe2": {"Vzz_1e21_V_per_m2": 0.03}, "Fe3": {"Vzz_1e21_V_per_m2": 0.33, "asymmetry": 0.0}, "Fe4": {"Vzz_1e21_V_per_m2": 0.28, "asymmetry": 0.0}, "Co1": {"Vzz_1e21_V_per_m2": 0.36, "asymmetry": 0.0, "Vzz_axis": "along c", "isotope": "59Co", "quadrupole_coupling_size_MHz": 3.63, "highest_NQR_line_MHz": 0.777}, "Co2": {"Vzz_1e21_V_per_m2": 0.14, "asymmetry": 0.0, "Vzz_axis": "along c", "isotope": "59Co", "quadrupole_coupling_size_MHz": 1.44, "highest_NQR_line_MHz": 0.309}, "Co3": {"Vzz_1e21_V_per_m2": 0.32, "asymmetry": 0.0, "Vzz_axis": "along c", "isotope": "59Co", "quadrupole_coupling_size_MHz": 3.3, "highest_NQR_line_MHz": 0.707}, "Co4": {"Vzz_1e21_V_per_m2": 0.21, "asymmetry": 0.0, "Vzz_axis": "along c", "isotope": "59Co", "quadrupole_coupling_size_MHz": 2.1, "highest_NQR_line_MHz": 0.45}}}, "ground_state": {"method": "r²SCAN", "program": "dft", "energy_above_hull_meV_per_atom": 45, "magnetic_order": "ferromagnetic"}, "notes_on_the_results": {"notes": ["At Co2, a coarser mesh of k-points changes the gradient by 5%.", "At Co3, a coarser mesh of k-points changes the gradient by 8%.", "By Löwdin's projections, Co1's d orbitals hold 7.74 electrons, and dxy + dx²−y² − (dxz + dyz)/2 − dz² is +0.02, with z along the axis of Vzz; Co3's d orbitals hold 7.78 electrons, and dxy + dx²−y² − (dxz + dyz)/2 − dz² is +0.01, with z along the axis of Vzz; Co4's d orbitals hold 7.75 electrons, and dxy + dx²−y² − (dxz + dyz)/2 − dz² is +0.01, with z along the axis of Vzz. These counts move charge from anions to cations, so they compare only between sites with like neighbours, and to about 0.03 electron. A positive imbalance makes Vzz more positive, but uneven p orbitals, which aren't counted, often outweigh it.", "At Fe1, Fe2, Fe3 and Fe4, a coarser mesh of k-points may change the gradient by up to a quarter, or by 0.04 × 10²¹ V/m² where it is small.", "At Fe2 the asymmetry comes out as 0.00. Only Vzz is given as a value, and it shows only that the gradient is near zero, since in a metal so small a one may be mostly the k-mesh's noise.", "The remaining notes are on the crystal's structure and ground state.", "The crystal lies 45 meV per atom above another structure of this formula, a measured one (COD 9004229) in space group Pm-3m."]}, "run_times": {"this_property": ["r²SCAN single point with electric field gradients, 2 runs (8 atoms, spin-polarised): 83 s (1,936 k-points) and 3.4 min (4,410 k-points) on 16 vCPUs.", "r²SCAN single point (8 atoms, 972 k-points, spin-polarised): 4.5 min on 4 vCPUs (Intel Xeon).", "Together these used 95 vCPU-minutes."]}}